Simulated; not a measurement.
{"material": "Zn(0001) on N-ended Ta₂N(−12−11) (ε-Fe₂N structure)", "family": "metal films on conducting carbides and nitrides", "design": {"metal": "Zn(0001)", "substrate": "Ta2N(-12-11):N"}, "interface": "Zn(0001) on N-ended Ta₂N(−12−11) (ε-Fe₂N structure)", "metal_structure": "hcp", "model": "A clean film on a clean face, at 0 K. It is strained to a common cell with at least six of its atoms to a layer, and never to a smaller one or a multiple of that, even where the two lattices match, so it usually meets the face at many different sites. The work of adhesion is the work to part them, or twice the metal's surface energy if that is less. The contact angle follows from it by the Young–Dupré equation.", "method": "r²SCAN+rVV10 with PAW at 450 eV, in the DFT code. The learned potential PET-MAD searched for the face's reconstruction and the film's placing, and DFT relaxed the lowest that it found, with the ceramic's lower half held and the film's outer layers rigid. There is no dipole correction. The metal's surface energy is for the film's own strain, by r²SCAN+rVV10, with its own PAW datasets and a smooth cutoff centred on 360 eV. The crystal was strained in the plane as the film is, and its planes' spacing was relaxed. A slab of eight such planes, with one cell in the plane and so no room to reconstruct, was relaxed along its normal, and counted from that crystal. Left free, its planes had moved sideways by under 0.5 Å. With no strain that method gives 0.58 J/m², against 0.58 at 450 eV in the DFT code. Each material's crystal, the ceramic's surface energy and an insulator's band edges were calculated once beforehand, and aren't among this design's timed runs. The crystals and edges are from the DFT code, and a surface energy whose method isn't given above is from the DFT code.", "check_against_measurements": {"summary": "The work of adhesion was compared with published wetting, mostly read at second hand (Samsonov 1980, Xiao 1996, Nicholas 1998, Frage 2002, and others). Nearly all is of liquid drops, whose works were divided by 0.78, the median ratio of the liquids' measured tensions to the calculated surface energies. Only six pairs on these crystals were scored, too few for a verdict. Changes between Ag, Cu, Co and Ni on TiN were 0.89 J/m² off, against 1.68 for predicting none. The one change of substrate was 2.7 J/m² off, against a single doubtful angle for Co on ZrN, so the least change is supported only for a change of metal. On TiN and TiC, Ag, Cu, Co and Sn came out 0.5 to 1.2 J/m² too high. Pairs that reacted in the laboratory or were disputed were left out, though some are allowed here, such as Co on TiC. The angle was not scored, and the height is unchecked. Those six are all on the rock salt structure. Two that were found later, Cu on Mo₂C and Ag on Ti₂SnC, were missed by 0.1 and 0.2 J/m². The second was calculated to wet fully, so its value is just twice silver's surface energy. The other structures are unchecked, as are films of Sb, Bi and compounds.", "properties": {"work of adhesion": {"bar": "missed, with an error in a change of 1.30 J/m² where at most 0.45 was allowed, on 4 independent changes where 8 were needed", "least_change_taken_as_resolved": "1.5 J/m²"}}}, "warnings": ["This face's ending names its highest atoms, or an ionic crystal's highest cation, which needn't make up its whole outer plane."], "caution": "Some of these results are doubtful; see the notes after them.", "work_of_adhesion_J_per_m2": 1.41, "work_to_part_J_per_m2": 2.12, "work_to_part_before_sides_relax_J_per_m2": 2.68, "work_to_part_by_PET_MAD_J_per_m2": 1.88, "given_back_as_sides_relax_J_per_m2": {"film": 0.16, "ceramic": 0.4}, "contact_angle_degrees": 0, "metal_surface_energy_J_per_m2": 0.71, "ceramic_surface_energy_mean_of_both_faces_J_per_m2": 2.78, "first_layer_above_highest_ceramic_atom_angstrom": 1.44, "first_layer_to_nearest_ceramic_atom": {"Zn–Ta": {"least_angstrom": 2.65, "mean_angstrom": 2.8, "film_atoms": 8, "film_atoms_near_the_least": 8, "near_means_within_angstrom": 0.35}, "Zn–N": {"least_angstrom": 2.05, "mean_angstrom": 2.82, "film_atoms": 8, "film_atoms_near_the_least": 3, "near_means_within_angstrom": 0.35}}, "in_the_top_angstrom_of_a_cell_of_the_bare_face": "3 N and 2 Ta", "area_angstrom2": 51.1, "film_principal_strains": [0.0667, 0.0084], "angle_as_laid_between_film_shortest_in_plane_bond_and_face_shortest_repeat_degrees": 19.3, "k_mesh": [4, 4, 1], "crystals": ["Ta₂N is indexed in P-31m, with a = 5.279 Å, c = 4.921 Å, as DFT relaxed it. It started from the Materials Project's entry mp-1079438, which PET-MAD relaxed first."], "structure_relaxed_by_PET_MAD": {"cell_angstrom": [[1.424, 7.075, 0.0], [-7.217, 0.0, 0.0], [0.0, 0.0, 27.518]], "elements": ["Ta", "Ta", "Ta", "N", "N", "Ta", "Ta", "Ta", "N", "Ta", "Ta", "Ta", "N", "N", "Ta", "Ta", "Ta", "N", "Ta", "Ta", "Ta", "N", "N", "Ta", "Ta", "Ta", "N", "Ta", "Ta", "Ta", "N", "N", "Ta", "Ta", "Ta", "N", "Zn", "Zn", "Zn", "Zn", "Zn", "Zn", "Zn", "Zn", "Zn", "Zn", "Zn", "Zn", "Zn", "Zn", "Zn", "Zn", "Zn", "Zn", "Zn", "Zn", "Zn", "Zn", "Zn", "Zn", "Zn", "Zn", "Zn", "Zn", "Zn", "Zn", "Zn", "Zn"], "positions_angstrom": [[-5.259, 1.602, 5.676], [0.049, 3.865, 5.649], [-1.993, 6.359, 5.649], [-0.21, 1.796, 5.5], [-4.072, 6.513, 5.501], [-4.311, 4.387, 5.88], [-2.342, 1.981, 5.88], [1.061, 6.776, 5.95], [-0.458, 5.533, 6.813], [-1.964, 4.3, 7.81], [-0.057, 1.908, 7.843], [-3.933, 6.642, 7.844], [-4.104, 4.486, 7.971], [-2.204, 2.166, 7.97], [-2.381, 0.018, 8.198], [-6.243, 4.736, 8.197], [-4.323, 2.368, 8.208], [-5.792, 1.166, 9.18], [1.359, 7.027, 10.184], [-3.892, 4.678, 10.184], [-1.984, 2.331, 10.175], [-2.184, 0.192, 10.402], [-6.035, 4.889, 10.374], [-6.285, 2.76, 10.482], [-4.316, 0.374, 10.479], [-0.955, 5.124, 10.636], [-2.444, 3.913, 11.607], [-3.974, 2.698, 12.456], [-2.057, 0.359, 12.603], [-5.85, 4.997, 12.536], [-6.065, 2.844, 12.621], [-4.194, 0.6, 12.574], [-2.879, 5.591, 12.913], [-0.927, 3.043, 12.862], [-6.287, 0.717, 12.809], [0.882, 6.568, 13.715], [-6.493, 8.22, 15.136], [-7.271, 11.126, 15.268], [-4.02, 7.016, 15.304], [-4.481, 9.719, 14.961], [-6.456, 5.251, 15.308], [-8.764, 6.546, 15.262], [-1.632, 9.091, 14.961], [-2.632, 11.428, 15.016], [-5.676, 7.002, 17.384], [-6.054, 9.677, 17.4], [-3.149, 6.077, 17.502], [-3.498, 8.757, 17.347], [-3.902, 11.387, 17.407], [-7.871, 5.255, 17.454], [-8.171, 7.94, 17.373], [-1.423, 10.52, 17.393], [-6.651, 8.18, 19.647], [-7.018, 10.833, 19.647], [-4.122, 7.296, 19.647], [-4.49, 9.949, 19.647], [-6.283, 5.527, 19.647], [-8.811, 6.412, 19.647], [-1.962, 9.065, 19.647], [-2.33, 11.718, 19.647], [-5.685, 7.001, 22.018], [-6.053, 9.654, 22.018], [-3.157, 6.117, 22.018], [-3.525, 8.77, 22.018], [-3.893, 11.423, 22.018], [-7.846, 5.232, 22.018], [-8.214, 7.886, 22.018], [-1.365, 10.538, 22.018]]}, "structure_relaxed_by_DFT": {"cell_angstrom": [[1.424, 7.075, 0.0], [-7.217, 0.0, 0.0], [0.0, 0.0, 27.518]], "elements": ["Ta", "Ta", "Ta", "N", "N", "Ta", "Ta", "Ta", "N", "Ta", "Ta", "Ta", "N", "N", "Ta", "Ta", "Ta", "N", "Ta", "Ta", "Ta", "N", "N", "Ta", "Ta", "Ta", "N", "Ta", "Ta", "Ta", "N", "N", "Ta", "Ta", "Ta", "N", "Zn", "Zn", "Zn", "Zn", "Zn", "Zn", "Zn", "Zn", "Zn", "Zn", "Zn", "Zn", "Zn", "Zn", "Zn", "Zn", "Zn", "Zn", "Zn", "Zn", "Zn", "Zn", "Zn", "Zn", "Zn", "Zn", "Zn", "Zn", "Zn", "Zn", "Zn", "Zn"], "positions_angstrom": [[-5.259, 1.602, 5.676], [0.049, 3.865, 5.649], [-1.993, 6.359, 5.649], [-0.21, 1.796, 5.5], [-4.072, 6.513, 5.501], [-4.311, 4.387, 5.88], [-2.342, 1.981, 5.88], [1.061, 6.776, 5.95], [-0.458, 5.533, 6.813], [-1.964, 4.3, 7.81], [-0.057, 1.908, 7.843], [-3.933, 6.642, 7.844], [-4.104, 4.486, 7.971], [-2.204, 2.166, 7.97], [-2.381, 0.018, 8.198], [-6.243, 4.736, 8.197], [-4.323, 2.368, 8.208], [-5.792, 1.166, 9.18], [1.362, 7.031, 10.169], [-3.883, 4.694, 10.155], [-1.976, 2.329, 10.156], [-2.172, 0.179, 10.38], [-6.044, 4.909, 10.358], [-6.25, 2.77, 10.48], [-4.31, 0.389, 10.472], [-0.968, 5.116, 10.567], [-2.449, 3.911, 11.587], [-3.986, 2.677, 12.421], [-2.054, 0.348, 12.563], [-5.834, 5.02, 12.502], [-6.067, 2.89, 12.606], [-4.175, 0.595, 12.55], [-2.925, 5.595, 12.852], [-0.94, 3.0, 12.79], [-6.294, 0.717, 12.767], [0.86, 6.555, 13.688], [-6.497, 8.224, 15.097], [-7.114, 10.993, 15.247], [-4.006, 7.057, 15.26], [-4.46, 9.737, 14.981], [-6.365, 5.317, 15.321], [-8.803, 6.423, 15.196], [-1.697, 9.017, 14.964], [-2.548, 11.41, 14.997], [-5.661, 6.957, 17.347], [-6.004, 9.623, 17.397], [-3.145, 6.032, 17.425], [-3.446, 8.702, 17.316], [-3.867, 11.327, 17.373], [-7.862, 5.218, 17.404], [-8.148, 7.89, 17.322], [-1.369, 10.487, 17.329], [-6.626, 8.14, 19.575], [-6.994, 10.794, 19.575], [-4.098, 7.256, 19.575], [-4.466, 9.909, 19.575], [-6.258, 5.488, 19.575], [-8.786, 6.372, 19.575], [-1.938, 9.025, 19.575], [-2.306, 11.678, 19.575], [-5.661, 6.962, 21.945], [-6.029, 9.614, 21.945], [-3.133, 6.077, 21.945], [-3.501, 8.73, 21.945], [-3.868, 11.383, 21.945], [-7.821, 5.193, 21.945], [-8.189, 7.846, 21.945], [-1.34, 10.499, 21.945]]}, "work_of_adhesion_is_capped": "The calculated work to part is larger than the metal's own work of cohesion, so the work of adhesion is the latter. The work to part is the interface's, and a margin of under about 0.1 J/m² doesn't settle which would break first.", "notes_on_the_results": {"warnings": ["To fit the cell, the film's area is enlarged by over 5%. The metal's surface energy is that strained film's. The comparison with measurements used unstrained ones, so it doesn't test this one.", "The work to part, the contact angle and any cap on the work of adhesion are the strained film's too. A thick film or a drop would shed the strain, and its values would need a less strained cell."]}, "run_times": ["search of a film's placings with PET-MAD (68 atoms): 43 s on 16 vCPUs (Intel Xeon).", "r²SCAN+rVV10 relaxation of a slab, 5 runs (32 to 68 atoms): 28 to 219 s each on 16 vCPUs (AMD EPYC, Intel Xeon).", "r²SCAN+rVV10 relaxation of a metal's crystal and slab, 4 runs (2 to 8 atoms): 11 to 37 s each on 16 vCPUs (AMD EPYC, Intel Xeon)."]}